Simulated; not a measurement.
{"formula": "Mg6PtBi2", "space_group": "P-62m", "property": "plasma frequency and Fermi velocity", "method": {"name": "r²SCAN", "program": "The DFT code and BoltzTraP2 26.3.1", "known_error": "In our tests on 28 metals, its plasma frequencies missed the measured ones by 13% in the median and were mostly too high, most of all in the magnets Fe and FeSn, at 1.7 and 2.6 times the measured."}, "notes": ["BoltzTraP2 interpolated the bands from 228 irreducible k-points. The sums over the Fermi surface are at 300 K, without spin–orbit coupling. The plasma frequency is Drude's, unscreened. All electrons are taken to have one mean free path λ, which isn't calculated. Correlations that make electrons heavier are left out."], "values": {"plasma_frequency_eV": 4.19, "rms_fermi_velocity_1e5_m_per_s": 5.93, "resistivity_times_mean_free_path_1e-16_ohm_m2": 17.8, "lowest_plasma_frequency_eV": 3.72, "highest_plasma_frequency_eV": 5.0, "resistivity_times_mean_free_path_along_best_axis_1e-16_ohm_m2": 13.3, "resistivity_times_mean_free_path_along_worst_axis_1e-16_ohm_m2": 21.5}, "structure": {"cell": {"a": 7.61, "c": 4.12}, "sites": [["Mg", "3f", 0.3592, 0, 0], ["Mg", "3g", 0.7682, 0, 0.5], ["Pt", "1a", 0, 0, 0], ["Bi", "2d", "1/3", "2/3", 0.5]], "relaxed_in": "r²SCAN", "starting_structure": "a calculated one from the Alexandria database"}, "ground_state": {"method": "r²SCAN", "program": "dft", "energy_above_hull_meV_per_atom": 21, "magnetic_order": "none"}, "notes_on_the_results": {"notes": ["The plasma frequency is 3.72 eV in the ab plane and 5.00 along c, with a root mean square of 4.19. On their own k-mesh, these sums have 0.44 states per eV and atom at the Fermi level.", "The resistivity times λ is 21.5 × 10⁻¹⁶ Ω m² in the ab plane and 13.3 along c, with a harmonic mean of 17.8."]}, "run_times": {"this_property": ["r²SCAN single point with band energies (9 atoms, 250 k-points, bands at 42 k-points): 16 s on 4 vCPUs (AMD EPYC).", "r²SCAN single point with band energies, 4 runs (9 atoms, 250 k-points): from 10 s (bands at 108 k-points) to 22 s (bands at 320 k-points) on 16 vCPUs (AMD EPYC), summing to 64 s.", "BoltzTraP2, band interpolation and Boltzmann transport, 3 runs (9 atoms, 7 bands): from 7 s (42 irreducible k-points) to 11 s (228 irreducible k-points) on 4 vCPUs (AMD EPYC), summing to 25 s.", "Together these used 20 vCPU-minutes."]}}